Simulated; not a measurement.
{"formula": "Cu2HgSiSe3S", "space_group": "Cm", "property": "point defect", "of": {"defect": "N on Se's site", "site": ["Se", "4b", 0.1289, 0.2204, 0.7511]}, "method": {"name": "r²SCAN supercell at one k-point, searched from several starting structures in PBEsol, corrected for its size, and set against HSE06's band edges", "program": "VASP 6.6.1, with our DFT code for the band edges and the permittivity, and pydefect 0.10.1 for the correction", "known_error": "Twenty-four acceptors' levels were 0.26 eV from measured ones on average, and mostly too deep; formation energies were 0.5 eV off for Schottky and Frenkel pairs, nearly all in halides, and a like calculation of neutral oxygen vacancies was 0.8 eV off."}, "notes": ["Charges from +1 to −1 were calculated, in a supercell of 48 atoms whose images lie 10.5 Å apart. There, at one mean-value k-point, away from Γ, VASP relaxed eight defect structures with PBEsol, and then, with r²SCAN, the best at each charge that the defect held. A relaxation stops, often at its first step in the second functional, once it is predicted to gain under 4 meV more in the first or 8 meV in the second, and that gain is counted. One that runs out of steps may have up to 50 meV left. The size correction (after Kumagai and Oba) uses a static permittivity of 11.7 to 16.2 by axis, from our DFT code's perturbation theory with r²SCAN. That functional gives this crystal a direct gap of only 0.37 eV, so the permittivity is a rough one, from a coarse k-mesh that avoids the points of high symmetry. Of two sites it is on the one that is lowest at a charge of −1, by 0.05 eV in PBEsol. Its other charges were started only there, and on another site its levels may differ.", "N₂ is taken as no richer than at 1000 K and 1 bar, and all else is at 0 K.", "Only the nearest neighbours are listed, so longer bonds may be left out.", "The remaining notes are on the crystal's structure and ground state.", "r²SCAN puts Cu's and Ag's filled d levels too high, so such a compound's gap is typically 0.6 to 1.1 eV too narrow, and can close."], "caution": "Some of these results are doubtful; see the notes after them.", "values": {"host_band_gap_eV": 1.08, "stable_charges": [0, -1], "transition_levels": [{"charges": "0/-1", "above_valence_band_eV": 0.05, "below_conduction_band_eV": 1.03, "kind": "shallow acceptor"}], "formation_energy_with_fermi_level_at_valence_band_top_eV": {"0": 3.48, "-1": 3.53}, "formation_energy_with_fermi_level_in_mid_gap_eV": 2.99, "growth_for_these_energies": {"favours_the_defect": "most", "chemical_potentials_from_elements_at_0_K_eV": {"N": -1.83, "Se": -0.52}, "in_equilibrium_with": ["the phases into which the crystal would decompose, in its place", "elemental Hg", "solid HgSe from the Materials Project", "solid Hg₂SiSe₄ (structure by analogy)", "solid Si₃N₄ from the Materials Project"]}}, "structure": {"cell": {"a": 8.026, "b": 8.051, "c": 6.669, "beta": 126.51}, "sites": [["Cu", "4b", 0, 0.2351, 0], ["Hg", "2a", 0.501, 0, 0.4883], ["Si", "2a", 1.0006, 0, 0.4774], ["Se", "2a", 0.6435, 0, 0.2122], ["Se", "4b", 0.1289, 0.2204, 0.7511], ["S", "2a", 0.0912, 0, 0.2314]], "relaxed_in": "r²SCAN", "starting_structure": "a calculated one from the Open Quantum Materials Database"}, "ground_state": {"method": "r²SCAN", "program": "our DFT code", "energy_above_hull_meV_per_atom": 11, "magnetic_order": "none"}, "notes_on_the_results": {"notes": ["Aligned by the mean electrostatic potential, HSE06's valence-band top lies 0.57 eV below r²SCAN's, and its conduction-band bottom 0.13 eV above r²SCAN's, whose gap is 0.37 eV with the supercell's settings. These values leave out spin–orbit coupling, which narrows the ground state's gap by 0.02 eV. Unless it is said below, a deep level stays put while those edges move, so its depth changes by that edge's shift.", "The level (0/−1) is shallow: no deeper state of its hole was found by a search that began in PBEsol, and a hydrogen-like model with a calculated band mass of 0.7 free-electron masses binds it by roughly 0.047 eV.", "At a charge of −1, it has 1 Si at 1.69 Å, 2 Cu at 1.98 Å and 1 Hg at 2.26 Å, where Se had 1 Si at 2.30 Å, 2 Cu at 2.42 Å and 1 Hg at 2.66 Å, and lies 0.3 Å off the site.", "These energies put the crystal 11 meV per atom above its competing phases of other formulas, which is within the functional's error, so it is taken as level with them, which narrows the chemical potentials' range or fixes them.", "At a charge of +1 at least one starting structure didn't settle, or rearranged the whole cell, and is left out.", "With the Fermi level at the valence-band top, the formation energy is 3.92 eV at a charge of +1. By these runs that charge is never stable, and in a larger cell the defect may not keep it."]}, "run_times": {"this_property": ["Our DFT code, r²SCAN single point (8 atoms, 60 k-points): 10 s on 4 vCPUs (AMD EPYC).", "Our DFT code, HSE06 single point with band energies (8 atoms, 100 k-points, bands at 3 k-points): 93 s on 16 vCPUs (AMD EPYC).", "Our DFT code, r²SCAN single point with band energies (8 atoms, 5×5×5 k-mesh, bands at 4 k-points): 16 s on 4 vCPUs (AMD EPYC).", "Our DFT code, r²SCAN DFPT permittivity and Born charges with their ground state (8 atoms, 60 k-points): 2.7 min on 16 vCPUs (AMD EPYC).", "Our DFT code, r²SCAN DFPT Γ-point phonons with their ground state (8 atoms, 60 k-points): 16 min on 16 vCPUs (AMD EPYC).", "pydefect, finite-size charge corrections, 8 runs: 2 to 3 s each on 4 vCPUs, summing to 19 s.", "Its runs, timed or not, include those on the perfect crystal, and any on an element, but not those behind its hull of competing phases."]}}